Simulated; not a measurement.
{"series": "dissociative adsorption, as the site changes (reaction: SiH₂Cl₂(g) → SiHCl₂* + H*; crystal: Si; face: (110); cover of the other sites: H)", "what_changes": "the site", "about": "These values are gathered from the members' own records, and the series may have further members that aren't given here. A pair of members is compared in the methods that have both. The methods disagree on it if two put it in opposite orders, each by more than any stated margin, and it's otherwise too close to tell if one is within that margin. Signs are counted likewise. A percentage is null where the mean size is within the margin. Agreement between methods doesn't show that they're right.", "quantities": [{"quantity": "the barrier from the lowest earlier minimum on the surface to the saddle, in eV", "methods_and_checks": [{"for": ["at two bonded surface atoms (bare Si and bare Si)"], "about": "Plane-wave PAW DFT on slabs in the DFT code, with no zero-point terms. A learned potential proposed the structures, r²SCAN+rVV10 converged them, and any other method is a single point on those. This sort of step missed our check against measurements. Against 3 measured activation energies of hydrides' and HCl's sticking on Si(001) and Ge(001), with zero-point terms added and the lowest of our mechanisms for each, r²SCAN+rVV10 was off by 0.33 eV on average (98% of their mean size), and too low in each. On the same structures the error was 0.26 eV (77%) in HSE06-D3(BJ), 0.21 eV (62%) in rev-vdW-DF2, 0.19 eV (57%) in RPBE. An apparent activation energy of sticking is only a rough measure of the saddle's energy from the gas. RPBE has no dispersion term, so can put a state that dispersion binds, as it does a large adsorbed molecule, far too high. The methods' agreement is therefore also counted without it. A value “on a cluster” is a hybrid's on the slab, corrected to the named method on a cluster that is cut from it, and so isn't independent of that hybrid's."}, {"for": ["at two top atoms that face each other across a trough (bare Si and bare Si)"], "about": "Plane-wave PAW DFT on slabs in the DFT code, with no zero-point terms. A learned potential proposed the structures, r²SCAN+rVV10 converged them, and any other method is a single point on those. This sort of step missed our check against measurements. Against 3 measured activation energies of hydrides' and HCl's sticking on Si(001) and Ge(001), with zero-point terms added and the lowest of our mechanisms for each, r²SCAN+rVV10 was off by 0.33 eV on average (98% of their mean size), and too low in each. On the same structures the error was 0.26 eV (77%) in HSE06-D3(BJ), 0.21 eV (62%) in rev-vdW-DF2, 0.19 eV (57%) in RPBE. An apparent activation energy of sticking is only a rough measure of the saddle's energy from the gas. RPBE has no dispersion term, so can put a state that dispersion binds, as it does a large adsorbed molecule, far too high. The methods' agreement is therefore also counted without it."}], "members": [{"member": "at two bonded surface atoms (bare Si and bare Si)", "r²SCAN+rVV10": 0.27, "CCSD(T) on a cluster": 0.42, "HSE06-D3(BJ)": 0.31, "rev-vdW-DF2": 0.35, "RPBE": 0.36, "ωB97M-V on a cluster": 0.4}, {"member": "at two top atoms that face each other across a trough (bare Si and bare Si)", "note": "Its own record lists a doubt.", "r²SCAN+rVV10": 0.06, "HSE06-D3(BJ)": 0.04, "rev-vdW-DF2": -0.04, "RPBE": 0.2}], "agreement": {"margin": 0.03, "all methods but CCSD(T) on a cluster and RPBE and ωB97M-V on a cluster": {"on_each_member's_sign": {"agree": 1, "disagree": 1}, "on_each_pair's_order": {"agree": 1, "disagree": 0}}, "all methods": {"on_each_member's_sign": {"agree": 1, "disagree": 1}, "on_each_pair's_order": {"agree": 1, "disagree": 0}}, "HSE06-D3(BJ) against r²SCAN+rVV10": {"on_each_member's_sign": {"agree": 2, "disagree": 0}, "on_each_pair's_order": {"agree": 1, "disagree": 0}, "mean_difference": 0.01, "mean_absolute_difference_as_percent_of_the_mean_size": 18.2, "mean_absolute_difference_in_changes_between_members_as_percent_of_their_mean_size": 28.6}, "rev-vdW-DF2 against r²SCAN+rVV10": {"on_each_member's_sign": {"agree": 1, "disagree": 1}, "on_each_pair's_order": {"agree": 1, "disagree": 0}, "mean_difference": -0.01, "mean_absolute_difference_as_percent_of_the_mean_size": 54.5, "mean_absolute_difference_in_changes_between_members_as_percent_of_their_mean_size": 85.7}, "RPBE against r²SCAN+rVV10": {"on_each_member's_sign": {"agree": 2, "disagree": 0}, "on_each_pair's_order": {"agree": 1, "disagree": 0}, "mean_difference": 0.115, "mean_absolute_difference_as_percent_of_the_mean_size": 69.7, "mean_absolute_difference_in_changes_between_members_as_percent_of_their_mean_size": 23.8}}}, {"quantity": "the largest rise on the whole way from the reactants to the products, any desorption included, in eV", "methods_and_checks": [{"for": ["at two bonded surface atoms (bare Si and bare Si)"], "about": "Plane-wave PAW DFT on slabs in the DFT code, with no zero-point terms. A learned potential proposed the structures, r²SCAN+rVV10 converged them, and any other method is a single point on those. This sort of step missed our check against measurements. Against 3 measured activation energies of hydrides' and HCl's sticking on Si(001) and Ge(001), with zero-point terms added and the lowest of our mechanisms for each, r²SCAN+rVV10 was off by 0.33 eV on average (98% of their mean size), and too low in each. On the same structures the error was 0.26 eV (77%) in HSE06-D3(BJ), 0.21 eV (62%) in rev-vdW-DF2, 0.19 eV (57%) in RPBE. An apparent activation energy of sticking is only a rough measure of the saddle's energy from the gas. RPBE has no dispersion term, so can put a state that dispersion binds, as it does a large adsorbed molecule, far too high. The methods' agreement is therefore also counted without it. A value “on a cluster” is a hybrid's on the slab, corrected to the named method on a cluster that is cut from it, and so isn't independent of that hybrid's."}, {"for": ["at two top atoms that face each other across a trough (bare Si and bare Si)"], "about": "Plane-wave PAW DFT on slabs in the DFT code, with no zero-point terms. A learned potential proposed the structures, r²SCAN+rVV10 converged them, and any other method is a single point on those. This sort of step missed our check against measurements. Against 3 measured activation energies of hydrides' and HCl's sticking on Si(001) and Ge(001), with zero-point terms added and the lowest of our mechanisms for each, r²SCAN+rVV10 was off by 0.33 eV on average (98% of their mean size), and too low in each. On the same structures the error was 0.26 eV (77%) in HSE06-D3(BJ), 0.21 eV (62%) in rev-vdW-DF2, 0.19 eV (57%) in RPBE. An apparent activation energy of sticking is only a rough measure of the saddle's energy from the gas. RPBE has no dispersion term, so can put a state that dispersion binds, as it does a large adsorbed molecule, far too high. The methods' agreement is therefore also counted without it."}], "members": [{"member": "at two bonded surface atoms (bare Si and bare Si)", "r²SCAN+rVV10": 0.27, "CCSD(T) on a cluster": 0.42, "HSE06-D3(BJ)": 0.31, "rev-vdW-DF2": 0.35, "RPBE": 0.6, "ωB97M-V on a cluster": 0.4}, {"member": "at two top atoms that face each other across a trough (bare Si and bare Si)", "note": "Its own record lists a doubt.", "r²SCAN+rVV10": 0.06, "HSE06-D3(BJ)": 0.04, "rev-vdW-DF2": 0.0, "RPBE": 0.42}], "agreement": {"margin": 0.03, "all methods but CCSD(T) on a cluster and RPBE and ωB97M-V on a cluster": {"on_each_member's_sign": {"agree": 1, "disagree": 0, "too_close_to_tell": 1}, "on_each_pair's_order": {"agree": 1, "disagree": 0}}, "all methods": {"on_each_member's_sign": {"agree": 1, "disagree": 0, "too_close_to_tell": 1}, "on_each_pair's_order": {"agree": 1, "disagree": 0}}, "HSE06-D3(BJ) against r²SCAN+rVV10": {"on_each_member's_sign": {"agree": 2, "disagree": 0}, "on_each_pair's_order": {"agree": 1, "disagree": 0}, "mean_difference": 0.01, "mean_absolute_difference_as_percent_of_the_mean_size": 18.2, "mean_absolute_difference_in_changes_between_members_as_percent_of_their_mean_size": 28.6}, "rev-vdW-DF2 against r²SCAN+rVV10": {"on_each_member's_sign": {"agree": 1, "disagree": 0, "too_close_to_tell": 1}, "on_each_pair's_order": {"agree": 1, "disagree": 0}, "mean_difference": 0.01, "mean_absolute_difference_as_percent_of_the_mean_size": 42.4, "mean_absolute_difference_in_changes_between_members_as_percent_of_their_mean_size": 66.7}, "RPBE against r²SCAN+rVV10": {"on_each_member's_sign": {"agree": 2, "disagree": 0}, "on_each_pair's_order": {"agree": 1, "disagree": 0}, "mean_difference": 0.345, "mean_absolute_difference_as_percent_of_the_mean_size": 209.1, "mean_absolute_difference_in_changes_between_members_as_percent_of_their_mean_size": 14.3}}}, {"quantity": "the saddle's energy from the gas, in eV", "methods_and_checks": [{"for": ["at two bonded surface atoms (bare Si and bare Si)"], "about": "Plane-wave PAW DFT on slabs in the DFT code, with no zero-point terms. A learned potential proposed the structures, r²SCAN+rVV10 converged them, and any other method is a single point on those. This sort of step missed our check against measurements. Against 3 measured activation energies of hydrides' and HCl's sticking on Si(001) and Ge(001), with zero-point terms added and the lowest of our mechanisms for each, r²SCAN+rVV10 was off by 0.33 eV on average (98% of their mean size), and too low in each. On the same structures the error was 0.26 eV (77%) in HSE06-D3(BJ), 0.21 eV (62%) in rev-vdW-DF2, 0.19 eV (57%) in RPBE. An apparent activation energy of sticking is only a rough measure of the saddle's energy from the gas. RPBE has no dispersion term, so can put a state that dispersion binds, as it does a large adsorbed molecule, far too high. The methods' agreement is therefore also counted without it. A value “on a cluster” is a hybrid's on the slab, corrected to the named method on a cluster that is cut from it, and so isn't independent of that hybrid's."}, {"for": ["at two top atoms that face each other across a trough (bare Si and bare Si)"], "about": "Plane-wave PAW DFT on slabs in the DFT code, with no zero-point terms. A learned potential proposed the structures, r²SCAN+rVV10 converged them, and any other method is a single point on those. This sort of step missed our check against measurements. Against 3 measured activation energies of hydrides' and HCl's sticking on Si(001) and Ge(001), with zero-point terms added and the lowest of our mechanisms for each, r²SCAN+rVV10 was off by 0.33 eV on average (98% of their mean size), and too low in each. On the same structures the error was 0.26 eV (77%) in HSE06-D3(BJ), 0.21 eV (62%) in rev-vdW-DF2, 0.19 eV (57%) in RPBE. An apparent activation energy of sticking is only a rough measure of the saddle's energy from the gas. RPBE has no dispersion term, so can put a state that dispersion binds, as it does a large adsorbed molecule, far too high. The methods' agreement is therefore also counted without it."}], "members": [{"member": "at two bonded surface atoms (bare Si and bare Si)", "r²SCAN+rVV10": -0.13, "CCSD(T) on a cluster": 0.02, "HSE06-D3(BJ)": -0.26, "rev-vdW-DF2": -0.04, "RPBE": 0.6, "ωB97M-V on a cluster": -0.07}, {"member": "at two top atoms that face each other across a trough (bare Si and bare Si)", "note": "Its own record lists a doubt.", "r²SCAN+rVV10": -0.22, "HSE06-D3(BJ)": -0.41, "rev-vdW-DF2": -0.32, "RPBE": 0.42}], "agreement": {"margin": 0.03, "all methods but CCSD(T) on a cluster and RPBE and ωB97M-V on a cluster": {"on_each_member's_sign": {"agree": 2, "disagree": 0}, "on_each_pair's_order": {"agree": 1, "disagree": 0}}, "all methods": {"on_each_member's_sign": {"agree": 0, "disagree": 2}, "on_each_pair's_order": {"agree": 1, "disagree": 0}}, "HSE06-D3(BJ) against r²SCAN+rVV10": {"on_each_member's_sign": {"agree": 2, "disagree": 0}, "on_each_pair's_order": {"agree": 1, "disagree": 0}, "mean_difference": -0.16, "mean_absolute_difference_as_percent_of_the_mean_size": 91.4, "mean_absolute_difference_in_changes_between_members_as_percent_of_their_mean_size": 66.7}, "rev-vdW-DF2 against r²SCAN+rVV10": {"on_each_member's_sign": {"agree": 2, "disagree": 0}, "on_each_pair's_order": {"agree": 1, "disagree": 0}, "mean_difference": -0.005, "mean_absolute_difference_as_percent_of_the_mean_size": 54.3, "mean_absolute_difference_in_changes_between_members_as_percent_of_their_mean_size": 211.1}, "RPBE against r²SCAN+rVV10": {"on_each_member's_sign": {"agree": 0, "disagree": 2}, "on_each_pair's_order": {"agree": 1, "disagree": 0}, "mean_difference": 0.685, "mean_absolute_difference_as_percent_of_the_mean_size": 391.4, "mean_absolute_difference_in_changes_between_members_as_percent_of_their_mean_size": 100.0}}}, {"quantity": "the adsorption energy, in eV", "methods_and_checks": [{"for": ["at two bonded surface atoms (bare Si and bare Si)"], "about": "Plane-wave PAW DFT on slabs in the DFT code, with no zero-point terms. A learned potential proposed the structures, r²SCAN+rVV10 converged them, and any other method is a single point on those. This sort of step missed our check against measurements. Against 3 measured activation energies of hydrides' and HCl's sticking on Si(001) and Ge(001), with zero-point terms added and the lowest of our mechanisms for each, r²SCAN+rVV10 was off by 0.33 eV on average (98% of their mean size), and too low in each. On the same structures the error was 0.26 eV (77%) in HSE06-D3(BJ), 0.21 eV (62%) in rev-vdW-DF2, 0.19 eV (57%) in RPBE. An apparent activation energy of sticking is only a rough measure of the saddle's energy from the gas. RPBE has no dispersion term, so can put a state that dispersion binds, as it does a large adsorbed molecule, far too high. The methods' agreement is therefore also counted without it. A value “on a cluster” is a hybrid's on the slab, corrected to the named method on a cluster that is cut from it, and so isn't independent of that hybrid's."}, {"for": ["at two top atoms that face each other across a trough (bare Si and bare Si)"], "about": "Plane-wave PAW DFT on slabs in the DFT code, with no zero-point terms. A learned potential proposed the structures, r²SCAN+rVV10 converged them, and any other method is a single point on those. This sort of step missed our check against measurements. Against 3 measured activation energies of hydrides' and HCl's sticking on Si(001) and Ge(001), with zero-point terms added and the lowest of our mechanisms for each, r²SCAN+rVV10 was off by 0.33 eV on average (98% of their mean size), and too low in each. On the same structures the error was 0.26 eV (77%) in HSE06-D3(BJ), 0.21 eV (62%) in rev-vdW-DF2, 0.19 eV (57%) in RPBE. An apparent activation energy of sticking is only a rough measure of the saddle's energy from the gas. RPBE has no dispersion term, so can put a state that dispersion binds, as it does a large adsorbed molecule, far too high. The methods' agreement is therefore also counted without it."}], "members": [{"member": "at two bonded surface atoms (bare Si and bare Si)", "r²SCAN+rVV10": -0.4, "CCSD(T) on a cluster": -0.4, "HSE06-D3(BJ)": -0.57, "rev-vdW-DF2": -0.39, "RPBE": 0.24, "ωB97M-V on a cluster": -0.47}, {"member": "at two top atoms that face each other across a trough (bare Si and bare Si)", "note": "Its own record lists a doubt.", "r²SCAN+rVV10": -0.28, "HSE06-D3(BJ)": -0.46, "rev-vdW-DF2": -0.27, "RPBE": 0.22}], "agreement": {"margin": 0.03, "all methods but CCSD(T) on a cluster and RPBE and ωB97M-V on a cluster": {"on_each_member's_sign": {"agree": 2, "disagree": 0}, "on_each_pair's_order": {"agree": 1, "disagree": 0}}, "all methods": {"on_each_member's_sign": {"agree": 0, "disagree": 2}, "on_each_pair's_order": {"agree": 0, "disagree": 0, "too_close_to_tell": 1}}, "HSE06-D3(BJ) against r²SCAN+rVV10": {"on_each_member's_sign": {"agree": 2, "disagree": 0}, "on_each_pair's_order": {"agree": 1, "disagree": 0}, "mean_difference": -0.175, "mean_absolute_difference_as_percent_of_the_mean_size": 51.5, "mean_absolute_difference_in_changes_between_members_as_percent_of_their_mean_size": 8.3}, "rev-vdW-DF2 against r²SCAN+rVV10": {"on_each_member's_sign": {"agree": 2, "disagree": 0}, "on_each_pair's_order": {"agree": 1, "disagree": 0}, "mean_difference": 0.01, "mean_absolute_difference_as_percent_of_the_mean_size": 2.9, "mean_absolute_difference_in_changes_between_members_as_percent_of_their_mean_size": 0.0}, "RPBE against r²SCAN+rVV10": {"on_each_member's_sign": {"agree": 0, "disagree": 2}, "on_each_pair's_order": {"agree": 0, "disagree": 0, "too_close_to_tell": 1}, "mean_difference": 0.57, "mean_absolute_difference_as_percent_of_the_mean_size": 167.6, "mean_absolute_difference_in_changes_between_members_as_percent_of_their_mean_size": 116.7}}}, {"quantity": "the reaction energy, in eV", "methods_and_checks": [{"for": ["at two bonded surface atoms (bare Si and bare Si)"], "about": "Plane-wave PAW DFT on slabs in the DFT code, with no zero-point terms. A learned potential proposed the structures, r²SCAN+rVV10 converged them, and any other method is a single point on those. This sort of step missed our check against measurements. Against 3 measured activation energies of hydrides' and HCl's sticking on Si(001) and Ge(001), with zero-point terms added and the lowest of our mechanisms for each, r²SCAN+rVV10 was off by 0.33 eV on average (98% of their mean size), and too low in each. On the same structures the error was 0.26 eV (77%) in HSE06-D3(BJ), 0.21 eV (62%) in rev-vdW-DF2, 0.19 eV (57%) in RPBE. An apparent activation energy of sticking is only a rough measure of the saddle's energy from the gas. RPBE has no dispersion term, so can put a state that dispersion binds, as it does a large adsorbed molecule, far too high. The methods' agreement is therefore also counted without it. A value “on a cluster” is a hybrid's on the slab, corrected to the named method on a cluster that is cut from it, and so isn't independent of that hybrid's."}, {"for": ["at two top atoms that face each other across a trough (bare Si and bare Si)"], "about": "Plane-wave PAW DFT on slabs in the DFT code, with no zero-point terms. A learned potential proposed the structures, r²SCAN+rVV10 converged them, and any other method is a single point on those. This sort of step missed our check against measurements. Against 3 measured activation energies of hydrides' and HCl's sticking on Si(001) and Ge(001), with zero-point terms added and the lowest of our mechanisms for each, r²SCAN+rVV10 was off by 0.33 eV on average (98% of their mean size), and too low in each. On the same structures the error was 0.26 eV (77%) in HSE06-D3(BJ), 0.21 eV (62%) in rev-vdW-DF2, 0.19 eV (57%) in RPBE. An apparent activation energy of sticking is only a rough measure of the saddle's energy from the gas. RPBE has no dispersion term, so can put a state that dispersion binds, as it does a large adsorbed molecule, far too high. The methods' agreement is therefore also counted without it."}], "members": [{"member": "at two bonded surface atoms (bare Si and bare Si)", "r²SCAN+rVV10": -2.45, "CCSD(T) on a cluster": -2.49, "HSE06-D3(BJ)": -2.58, "rev-vdW-DF2": -2.24, "RPBE": -1.54, "ωB97M-V on a cluster": -2.49}, {"member": "at two top atoms that face each other across a trough (bare Si and bare Si)", "note": "Its own record lists a doubt.", "r²SCAN+rVV10": -2.45, "HSE06-D3(BJ)": -2.66, "rev-vdW-DF2": -2.45, "RPBE": -1.71}], "agreement": {"margin": 0.03, "all methods but CCSD(T) on a cluster and RPBE and ωB97M-V on a cluster": {"on_each_member's_sign": {"agree": 2, "disagree": 0}, "on_each_pair's_order": {"agree": 0, "disagree": 0, "too_close_to_tell": 1}}, "all methods": {"on_each_member's_sign": {"agree": 2, "disagree": 0}, "on_each_pair's_order": {"agree": 0, "disagree": 0, "too_close_to_tell": 1}}, "HSE06-D3(BJ) against r²SCAN+rVV10": {"on_each_member's_sign": {"agree": 2, "disagree": 0}, "on_each_pair's_order": {"agree": 0, "disagree": 0, "too_close_to_tell": 1}, "mean_difference": -0.17, "mean_absolute_difference_as_percent_of_the_mean_size": 6.9, "mean_absolute_difference_in_changes_between_members_as_percent_of_their_mean_size": null}, "rev-vdW-DF2 against r²SCAN+rVV10": {"on_each_member's_sign": {"agree": 2, "disagree": 0}, "on_each_pair's_order": {"agree": 0, "disagree": 0, "too_close_to_tell": 1}, "mean_difference": 0.105, "mean_absolute_difference_as_percent_of_the_mean_size": 4.3, "mean_absolute_difference_in_changes_between_members_as_percent_of_their_mean_size": null}, "RPBE against r²SCAN+rVV10": {"on_each_member's_sign": {"agree": 2, "disagree": 0}, "on_each_pair's_order": {"agree": 0, "disagree": 0, "too_close_to_tell": 1}, "mean_difference": 0.825, "mean_absolute_difference_as_percent_of_the_mean_size": 33.7, "mean_absolute_difference_in_changes_between_members_as_percent_of_their_mean_size": null}}}]}